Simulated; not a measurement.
{"formula": "Ag2CdSiS4", "space_group": "Pmn2_1", "property": "electronic permittivity and Born charges", "method": {"name": "HSE06 perturbation theory, with the ions held, on the structure from r²SCAN", "program": "dft", "known_error": "In our tests of HSE06 on 19 crystals without moments, the electronic permittivity was typically 2% from the measured one, and at worst 35% too low."}, "notes": ["The indices and the reflectance, at normal incidence, hold well below the gap and above the vibrations, and the polarisability is by Clausius and Mossotti's relation. A single permittivity is a mean over directions, and the single index and the reflectance follow from the mean electronic permittivity. The principal indices are listed lowest first, and the birefringence is their spread.", "Tensors have x along a and y in the plane of a and b, and a Born tensor is that of the atom at its site's listed position, with a row for each direction of the field. An element's sites are numbered in the structure's order.", "The structure's stability wasn't tested in HSE06.", "The remaining notes are on the crystal's structure and ground state.", "r²SCAN puts Cu's and Ag's filled d levels too high, so such a compound's gap is typically 0.6 to 1.1 eV too narrow, and can close."], "values": {"electronic_permittivity": 5.38, "refractive_index": 2.32, "principal_refractive_indices": [2.284, 2.316, 2.358], "birefringence": 0.074, "reflectance_below_the_gap": 0.158, "electronic_polarisability_Å3_per_formula_unit": 25.2, "electronic_permittivity_tensor": [[5.22, 0, 0], [0, 5.37, 0], [0, 0, 5.56]], "born_charges_e": [{"site": "Ag", "mean": 1.07, "tensor": [[0.93, -0.04, -0.01], [-0.02, 1.18, -0.02], [-0.01, -0.02, 1.11]]}, {"site": "Cd", "mean": 2.29, "tensor": [[2.5, 0, 0], [0, 1.95, 0.06], [0, -0.17, 2.41]]}, {"site": "Si", "mean": 2.86, "tensor": [[2.91, 0, 0], [0, 2.62, -0.05], [0, 0.13, 3.06]]}, {"site": "S1", "mean": -1.82, "tensor": [[-1.16, 0, 0], [0, -2.37, -0.55], [0, -0.57, -1.94]]}, {"site": "S2", "mean": -1.86, "tensor": [[-1.19, 0, 0], [0, -1.43, 0.28], [0, 0.24, -2.95]]}, {"site": "S3", "mean": -1.81, "tensor": [[-2.47, -0.34, 0.26], [-0.27, -1.57, 0.24], [0.31, 0.2, -1.39]]}]}, "structure": {"cell": {"a": 7.648, "b": 7.045, "c": 6.606}, "sites": [["Ag", "4b", 0.2397, 0.173, 0], ["Cd", "2a", 0, 0.3633, 0.4814], ["Si", "2a", 0, 0.6766, 0.9834], ["S", "2a", 0, 0.3945, 0.8679], ["S", "2a", 0, 0.6815, 0.3057], ["S", "4b", 0.2263, 0.8279, 0.88]], "relaxed_in": "r²SCAN", "starting_structure": "a calculated one from the Materials Cloud three-dimensional crystals database, as copied in the data set Massive Atomic Diversity"}, "ground_state": {"method": "r²SCAN", "program": "dft", "energy_above_hull_meV_per_atom": 0, "magnetic_order": "none"}, "notes_on_the_results": {"notes": ["The field's k-mesh was a little too coarse. So the response is corrected by two thirds of the change that r²SCAN shows from that mesh to a converged one, since HSE06's electronic permittivity changed by about that share in our tests. Uncorrected, its mean is 5.32."]}, "run_times": {"this_property": ["HSE06 single point (16 atoms, 3×3×3 k-mesh): 46 s on 16 vCPUs (AMD EPYC).", "HSE06 DFPT permittivity and Born charges with their ground state (16 atoms, 3×3×3 k-mesh): 16 min on 16 vCPUs (AMD EPYC).", "r²SCAN DFPT permittivity and Born charges with their ground state, 2 runs (16 atoms): 55 s (3×3×3 k-mesh) and 6.0 min (48 k-points, 384-point k-mesh for the field's response in a reduced basis) on 16 vCPUs (AMD EPYC).", "Together these used 6.3 vCPU-hours."]}}